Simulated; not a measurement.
{"formula": "K4Ce3InS8", "space_group": "R-3m", "property": "magnetic ground state among collinear orders", "method": {"name": "r²SCAN+rVV10", "program": "dft", "known_error": "On compounds of Ce, Yb and the actinides in our tests, it told rightly whether a magnet has a net moment or is an antiferromagnet in 29 of 41, and gave moments to 30 of 43 that have no magnetic order. Its competing phases and elements may have used any of our builds. Put on one zero, their energies agreed within 0.13 meV per atom in nine of ten, but about one magnetic run in fifty ended in another state."}, "notes": ["The moments are spins alone, and a site's is that within a sphere whose radius is about 0.4 of its atom's shortest bond.", "The polarisation is averaged over about 0.1 eV.", "r²SCAN leaves the 4f electron of trivalent Ce at the Fermi level, which can make an insulator a metal. A partly filled 4f shell has several states in r²SCAN, and a calculation can end in one that is up to 0.1 eV per atom above the lowest.", "r²SCAN+rVV10 can give a metal moments that are too large, or that the real one lacks, and can choose the wrong order.", "The moment on Ce is the spin alone, without the orbital moment, which opposes the spin and is usually larger."], "caution": "Some of these results are doubtful; see the notes after them.", "structure": {"cell": {"a": 8.269, "c": 21.849}, "sites": [["K", "3a", 0, 0, 0], ["K", "9e", 0.5, 0, 0], ["Ce", "9d", 0.5, 0, 0.5], ["In", "3b", 0, 0, 0.5], ["S", "6c", 0, 0, 0.2373], ["S", "18h", 0.1732, 0.8268, 0.0979]], "relaxed_in": "r²SCAN+rVV10", "starting_structure": "a calculated one from the Alexandria database"}, "values": {"magnetic_order": "ferromagnetic", "kind_of_order_is_decided_in_this_method": false, "net_moment_μB_per_formula_unit": 2.9, "magnetisation_T": 0.078, "site_moments_μB": {"Ce": 0.95}, "list_of_orders": [{"order": "spins opposed in none of the Ce–Ce pairs at 4.13 Å, none at 7.16 Å and all at 7.66 Å", "energy_meV_per_magnetic_atom": -0.2}, {"order": "parallel spins", "energy_meV_per_magnetic_atom": 0}, {"order": "spins opposed in 2/3 of the Ce–Ce pairs at 4.13 Å, 1/3 at 7.16 Å and 1/3 at 7.66 Å", "energy_meV_per_magnetic_atom": 0.9}, {"order": "spins opposed in 2/3 of the Ce–Ce pairs at 4.13 Å, 2/3 at 7.16 Å and 1/3 at 7.66 Å", "energy_meV_per_magnetic_atom": 0.9}]}, "ground_state": {"method": "r²SCAN+rVV10", "program": "dft", "energy_above_hull_meV_per_atom": 39}, "notes_on_the_results": {"notes": ["By their coarse meshes of k-points, the list's energies can be several meV off.", "The magnetic order is undecided, since the lowest states are too close to rank with confidence. One of them has opposed spins and no net moment, and the values are for another.", "No state is clearly lower than this one, of those found from six collinear starts. The list's distances and energies, per Ce, are from rougher runs with fewer k-points, on the structure relaxed from parallel spins. With the full k-points, and relaxed only where that promised a gain, the best other state lies 0.2 meV per Ce lower. That is so slight that parallel spins are shown by convention. The list leaves out further states, from +1.0 up."]}}